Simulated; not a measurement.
{"formula": "ZnCr2Se4", "space_group": "Fd-3m", "property": "vacancy", "of": {"defect": "Cr vacancy", "ends_as": "Zn on Cr's site, 4.4 Å from a vacancy of Zn", "charge": 0}, "method": {"name": "r²SCAN supercell, relaxed in a fixed cell", "program": "dft", "known_error": "In 25 pure metals the vacancy's energy was 0.3 eV from the measured one on average and up to 1.1 eV off, and five vacancies other than O's in compounds with a gap were 0.2 to 1.1 eV too low; no alloy or metallic compound was checked, and of magnetic compounds only two oxides, whose O vacancies were 0.3 and 0.9 eV too high."}, "notes": ["It is in a ferromagnetic supercell of 70 atoms that repeats every 10.5 Å.", "In the compound the chemical potential of Cr is at most its element's, and wherever it is lower, the vacancy costs less by as much.", "Only the neutral defect was calculated, though in a crystal with a gap a charged one may cost less.", "The remaining notes are on the crystal's structure and ground state.", "r²SCAN can choose the wrong magnetic order, or give one to a crystal that really has none."], "caution": "The crystal's structure or ground state is in some doubt; see the notes after the results.", "values": {"formation_energy_with_its_atom_put_in_its_element_eV": 4.11, "the_same_with_no_atom_moved_eV": 4.58, "element_as": "antiferromagnetic bcc Cr (space group Im-3m)", "change_of_net_moment_muB": null}, "structure": {"origin_choice": 2, "cell": {"a": 10.536}, "sites": [["Zn", "8a", 0.125, 0.125, 0.125], ["Cr", "16d", 0.5, 0.5, 0.5], ["Se", "32e", 0.2594, 0.2594, 0.2594]], "relaxed_in": "r²SCAN", "starting_structure": "a calculated one from the Materials Project"}, "ground_state": {"method": "r²SCAN", "program": "dft", "energy_above_hull_meV_per_atom": 0, "magnetic_order": "ferromagnetic"}, "notes_on_the_results": {"notes": ["Relaxing moves the nearest atoms: 6 Se by 0.06 Å outwards on average. One Zn atom moves into the empty site and leaves its own, so the defect is an antisite, 4.4 Å from a vacancy of Zn. The distances that shorten by 0.4 Å or more, to under 3.6 Å, are 1 Se–Zn from 6.71 to 2.53 Å, 2 Se–Zn from 5.63 to 2.58 Å and 2 Se–Zn from 4.40 to 2.60 Å.", "The vacancy puts spin on anions, and its direction against the crystal's spins wasn't searched, so its moment is unsure. The crystal's gap in r²SCAN is 0.68 eV, and the vacancy leaves 3.0 empty states about 0.1 eV above the valence band.", "A learned potential (PET-OMat) gave DFT its first guess, and found no other low minimum by pushing the atoms around this vacancy. Three further starting structures for DFT had a new bond between two of the vacancy's anions, or one anion moved into the empty site. Those gave no clearly lower form. The potential also relaxed nearby atoms of other elements into the empty site. Only its lowest result was a further starting structure for DFT, with one Zn moved in from 4.4 Å away. That led to the lowest form. No run began with a new bond between the anions around the site that the Zn left, which might lower the form with the moved Zn. A form with the site still empty could persist behind a barrier, which wasn't calculated. Such a search can miss a still lower form. Also relaxed: the same site from its first guess, 0.26 eV higher (its largest move is Cr's 0.09 Å); the same site from a starting structure with bonded anions, 1.20 eV higher (its largest move is Se's 0.51 Å and its shortest new contact is Se–Se at 2.47 Å); the same site from a starting structure with an anion in the empty site, 1.42 eV higher (its largest move is Se's 2.10 Å, its shortest new contact is Se–Se at 2.58 Å and its highest filled level lies about 0.8 eV above the valence band). Part of that comparison is only on the relaxation's coarser k-points.", "The remaining notes are on the crystal's structure and ground state.", "The gap depends on the magnetic order: on the k-points of the final runs in r²SCAN, an order with opposed spins at +9.0 meV per Cr has a gap about 0.4 eV wider than the given order's.", "Without a U, the gap in r²SCAN of a compound with moments on an open d shell can be several times too narrow."]}, "run_times": {"this_property": ["The learned potential PET-OMat, relaxations of a supercell with a vacancy (69 atoms, 1 defect position): 42 s on 16 vCPUs (AMD EPYC).", "r²SCAN relaxation in a fixed cell, 4 runs (69 atoms, 3×3×3 k-mesh, spin-polarised): from 3.0 min (4 steps) to 14 min (12 steps) on 16 vCPUs (AMD EPYC), summing to 30 min.", "r²SCAN single point, 6 runs (69 atoms, spin-polarised): from 2.6 min to 4.8 min (both of those: 3×3×3 k-mesh) on 16 vCPUs (AMD EPYC), summing to 22 min.", "r²SCAN single point, 2 runs (14 atoms, spin-polarised): 37 s (135 k-points) and 52 s (225 k-points) on 4 vCPUs (AMD EPYC).", "r²SCAN relaxation in a fixed cell, 2 runs (3×3×3 k-mesh, spin-polarised): 4.2 min (70 atoms, 4 steps) and 5.4 min (69 atoms, 6 steps) on 16 vCPUs (Intel Xeon).", "r²SCAN single point, 3 runs (69 atoms, spin-polarised): from 7.7 min (3×3×3 k-mesh) to 11 min (45 k-points) on 16 vCPUs (Intel Xeon), summing to 28 min.", "Together these used 24 vCPU-hours.", "Its runs, timed or not, include those on the perfect crystal, but not any shared ones behind its element's energy.", "Besides those, the learned potential PET-OMat, relaxations with an atom of another element moved into the empty site: 9 min on 16 vCPUs (AMD EPYC), for 64 vacancies at once."]}}